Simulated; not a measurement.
{"formula": "Hf6CoBi2", "space_group": "P-62m", "property": "Bader charges", "method": {"name": "r²SCAN, with Bader's analysis of the density", "program": "our DFT code", "known_error": "In our tests on over 100 crystals, our DFT code's and VASP's mean charges of an element differed by 0.01 e in the median, and by about 0.3 e at most, in perchlorates, where our DFT code's match a calculation with all the electrons."}, "notes": ["Sites are numbered by element in the order of the structure's list, and are given only where an element's atoms differ by 0.05 e or more.", "A Bader charge is not an oxidation state: in a salt it's usually smaller, and in an alloy it also counts how the atoms share the space.", "Our own script averages the atoms' charges, and gives any maximum of the density on a bond between two like atoms of a non-metal or metalloid to those atoms.", "Electrons between the atoms, as in an electride, count as an atom's unless the density has a maximum there.", "The values leave out spin–orbit coupling."], "structure": {"cell": {"a": 7.805, "c": 3.621}, "sites": [["Hf", "3f", 0.3886, 0, 0], ["Hf", "3g", 0.7661, 0, 0.5], ["Co", "1a", 0, 0, 0], ["Bi", "2d", "1/3", "2/3", 0.5]], "relaxed_in": "r²SCAN", "starting_structure": "a calculated one from the Materials Project"}, "values": {"mean_charges_e": {"Hf": 0.92, "Co": -2.19, "Bi": -1.65}, "charges_of_unlike_sites_e": {"Hf1": 0.88, "Hf2": 0.95}, "mean_basin_volumes_Å3": {"Hf": 18.2, "Co": 20.5, "Bi": 30.6}}, "ground_state": {"method": "r²SCAN", "program": "our DFT code", "energy_above_hull_meV_per_atom": 0, "magnetic_order": "none"}, "run_times": {"this_property": ["Our DFT code, r²SCAN single point with Bader charges (9 atoms, 686 k-points): 81 s on 4 vCPUs (AMD EPYC)."]}}